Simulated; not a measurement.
{"formula": "Ca7IrN6", "space_group": "Ibam", "property": "altermagnetism and spin splitting", "method": {"name": "r²SCAN", "program": "dft", "known_error": "Its classing of a given order agreed with a second analysis for all 137 antiferromagnets in our tests, so it is as sure as the calculated order and structure."}, "notes": ["These values belong to the calculated collinear order, which may well not be the real one, and another order would have others.", "The values leave out spin–orbit coupling.", "The remaining notes are on the crystal's structure and ground state.", "With spin–orbit coupling a gap in r²SCAN is usually too narrow, so it needn't be nearer the real one than the gap without.", "The magnetic orders were compared without spin–orbit coupling, which is strong on Ir, and can change which is lowest.", "r²SCAN can choose the wrong magnetic order, or give one to a crystal that really has none."], "caution": "The crystal's structure or ground state is in some doubt; see the notes after the results.", "values": {"is_altermagnet": false, "largest_spin_moment_within_a_sphere_μB": 0.81}, "structure": {"cell": {"a": 6.366, "b": 11.666, "c": 12.074}, "sites": [["Ca", "4a", 0, 0, 0.25], ["Ca", "8j", 0.2238, 0.0461, 0], ["Ca", "16k", 0.127, 0.2799, 0.1307], ["Ir", "4b", 0.5, 0, 0.25], ["N", "8j", 0.1074, 0.8502, 0], ["N", "16k", 0.203, 0.3828, 0.3032]], "relaxed_in": "r²SCAN", "starting_structure": "a calculated one from the Materials Project"}, "ground_state": {"method": "r²SCAN", "program": "dft", "energy_above_hull_meV_per_atom": 86, "magnetic_order": "antiferromagnetic"}, "notes_on_the_results": {"notes": ["In the calculated order, spins are opposed in all of the Ir–Ir pairs at 6.04 Å and in all at 6.37 Å. The real crystal's pattern can be another.", "It isn't an altermagnet, since a translation takes one spin's atoms to the other's, which makes the two spins' bands the same at every k-point. None of the orders that were searched is one.", "The remaining notes are on the crystal's structure and ground state.", "In its magnetic order, a distortion shifts atoms by up to 0.01 Å, which is averaged out in the structure that is given.", "The ground state's band edges weren't searched for again with spin–orbit coupling, so its gap with that may be too wide.", "Without a U, the gap in r²SCAN of a compound with moments on an open d shell can be several times too narrow."]}}